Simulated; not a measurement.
{"formula": "Y2Ti2O5S2", "space_group": "I4/mmm", "property": "dielectric response", "method": {"name": "r²SCAN perturbation theory, at 0 K", "program": "dft"}, "notes": ["In our tests on crystals that have gaps under 1.5 eV and no Pb or Bi, the electronic permittivity was up to 40% off.", "The indices and the reflectance, at normal incidence, hold well below the gap and above the vibrations, and the polarisability is by Clausius and Mossotti's relation. A single permittivity is a mean over directions, and the single index and the reflectance follow from the mean electronic permittivity. The principal indices are listed lowest first, and the birefringence is their spread.", "Tensors have x along a and y in the plane of a and b, and a Born tensor is that of the atom at its site's listed position, with a row for each direction of the field. An element's sites are numbered in the structure's order.", "The listed frequencies are harmonic, at Γ and transverse, with each degenerate set given once. Stability away from Γ wasn't calculated.", "The remaining notes are on the crystal's structure and ground state.", "The gap in r²SCAN is typically 20 to 30% too narrow, by our tests."], "caution": "Some of these results are doubtful; see the notes after them.", "structure": {"cell": {"a": 3.77, "c": 22.965}, "sites": [["Y", "4e", 0, 0, 0.3339], ["Ti", "4e", 0, 0, 0.0783], ["O", "2a", 0, 0, 0], ["O", "8g", 0, 0.5, 0.0991], ["S", "4e", 0, 0, 0.2047]], "relaxed_in": "r²SCAN", "starting_structure": "a calculated one from the Materials Project"}, "values": {"static_permittivity": 35.0, "electronic_permittivity": 6.14, "ionic_permittivity": 28.9, "refractive_index": 2.48, "principal_refractive_indices": [2.468, 2.468, 2.496], "birefringence": 0.028, "reflectance_below_the_gap": 0.181, "electronic_polarisability_Å3_per_formula_unit": 24.6, "static_permittivity_tensor": [[40.1, 0, 0], [0, 40.1, 0], [0, 0, 24.9]], "electronic_permittivity_tensor": [[6.09, 0, 0], [0, 6.09, 0], [0, 0, 6.23]], "born_charges_e": [{"site": "Y", "mean": 3.74, "tensor": [[3.89, 0, 0], [0, 3.89, 0], [0, 0, 3.42]]}, {"site": "Ti", "mean": 6.58, "tensor": [[6.3, 0, 0], [0, 6.3, 0], [0, 0, 7.12]]}, {"site": "O1", "mean": -3.28, "tensor": [[-0.83, 0, 0], [0, -0.83, 0], [0, 0, -8.16]]}, {"site": "O2", "mean": -3.13, "tensor": [[-1.99, 0, 0], [0, -5.32, 0], [0, 0, -2.07]]}, {"site": "S", "mean": -2.42, "tensor": [[-2.46, 0, 0], [0, -2.46, 0], [0, 0, -2.33]]}], "infrared_active_frequencies_cm-1": [136, 182, 225, 226, 236, 239, 440, 531, 886], "permittivity_that_each_adds": [5.88, 2.6, 0.63, 2.41, 13.7, 1.28, 0.63, 1.14, 0.6], "other_optical_frequencies_cm-1": [75, 142, 157, 235, 268, 290, 295, 302, 360, 530, 584], "highest_polar_longitudinal_frequency_cm-1": 1027}, "ground_state": {"method": "r²SCAN", "program": "dft", "energy_above_hull_meV_per_atom": 0, "magnetic_order": "none"}, "notes_on_the_results": {"notes": ["The k-mesh may be coarse for the vibrations. It wasn't refined further, since a small error in their forces would change the static permittivity by under 4%.", "The least direct gap is only 1.14 eV in r²SCAN, whose gaps are usually too narrow, so the electronic permittivity and the figures that grow with it may be too large. In our tests r²SCAN's ε∞ was 7% above measurement in GaAs, but 29% in Cu₂O, whose band edge has d states.", "Of the 28.9 that the ions add to the mean permittivity, 13.7 comes from the vibration at 236 cm⁻¹ (kinetic energy 81% O and 10% Ti), 5.88 from that at 136 cm⁻¹ (53% Ti, 21% Y, 15% O and 11% S) and 2.60 from that at 182 cm⁻¹ (47% Ti and 47% S). The polar vibrations' mean frequency, weighted by what each adds and taken over inverse squares, is 198 cm⁻¹.", "The lowest optical vibration's kinetic energy is 53% Y, 23% Ti and 16% O, and the highest one's 89% O and 10% Ti.", "The structure's symmetry forbids piezoelectricity."], "on_the_method": {"known_error": "In our tests against measurements, in r²SCAN, electronic permittivities over 5, in transition metals' compounds, were typically 16% too high (12 crystals), and static ones from 20 to 40 were 16% off (20, mostly measured at room temperature)."}}, "run_times": {"this_property": ["r²SCAN DFPT Γ-point phonons, permittivity and Born charges with their ground state (11 atoms, 128 k-points, further k-points of its own for the field's response): 60 s on 4 vCPUs (Intel Xeon 6975P-C)."]}}